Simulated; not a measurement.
{"step": "SiBr* → Br* + Si*", "face": "ZrSi₂(021)", "about": "Part of a network of reactions for the thermal atomic layer deposition of ZrSi2 on itself. The slab was cut from the crystal at rev-vdW-DF2's lattice (a = 3.698, b = 14.789, c = 3.674 Å), and is 8.9 Å thick, with its lowest 56% of atoms held and Si outermost. In rev-vdW-DF2 it had the lowest surface energy, by only 2.8%, of 36 endings of 9 low-index faces that aren't polar, each in its smallest cell, at chemical potentials midway between those of the film's equilibria with its two neighbouring solids. In rev-vdW-DF2's tests of this slab with Cl, CO and an adatom, a finer k-mesh than the energies' moved an energy of adsorption by up to 0.02 eV (1.3%), a wider cell (where the site was the same) by 0.03 eV (2.3%), and more held layers by 0.10 eV (7.1%), where the percentages are of those energies' mean size. By rev-vdW-DF2's static energies this ending would take up more Si even at the film's Si-poor limit, so a lone fragment here binds to a face that would probably be partly covered.", "method": "Plane-wave PAW DFT in our DFT code. rev-vdW-DF2 made the structures and vibrations, from starts that learned potentials proposed, and r²SCAN+rVV10, optB88-vdW and RPBE are single points on those structures. optB88-vdW is close kin to rev-vdW-DF2, so their agreement shows little, and RPBE has no dispersion, so it binds large fragments too weakly. A star marks what is adsorbed. Each fragment is alone in its cell on a clean face, where a film that grows is crowded and rough. Energies are electronic, with no zero-point energy unless they say so. The slab is Zr18Si36, with its lowest 30 atoms held, in a cell of 0.92 nm² by 25 Å, with a dipole correction. Its k-mesh is 2×2 shifted for structures and 3×3 for energies, which are extrapolated from a Gaussian smearing of 0.2 eV. Each energy had a search for lower electronic states. rev-vdW-DF2's also tested for a magnet, and the other methods have spin only where it found one. Wavenumbers are with the slab held still, so by the reduced mass the stretch of a bond to one of its atoms is too low, by up to about half where that atom is much the lighter. Reactants and products are each at their lowest found, and apart, from runs that aren't among those timed here. Atoms count as bonded within 1.22 times the sum of their covalent radii plus 0.1 Å, and hollows of different stacking aren't told apart.", "search": "The learned potential PET-MAD began 18 scans and 40 guesses with the bonds half made, and refined the lowest, which it also tried at 24 other places. Another learned potential climbed from 32 copies of the lowest tops. DFT tried 3 of the lowest paths, and a lower one may exist. Moves between sites and conformers are taken to be faster than the step. One calculator jumped between all these structures, which is the likely cause of any warning on its trajectory's energy.", "known_errors": ["Against 15 barriers of small molecules on Ru, Rh, Ir and NiAl, derived from measurements (three are those of functionals that match molecular beams, one of them RPBE), the mean absolute error was 0.41 eV (46% of the mean size) in rev-vdW-DF2, 0.50 (55%) in r²SCAN+rVV10, 0.35 (39%) in optB88-vdW and 0.16 (18%) in RPBE. On average rev-vdW-DF2 put the 7 from the gas 0.56 eV (77%) too low, the 5 splittings on the surface 0.29 eV (31%) too low and the 3 recombinations 0.28 eV (22%) too high. In rev-vdW-DF2, 29 differences between them of over 0.2 eV (0.87 on average) were 58% off, and 86% had the right sign. So rev-vdW-DF2 missed our pass mark (0.2 eV and 25%, with differences under 50% off and 85% right in sign). RPBE met it. Trends between faces are barely tested. No measured case had a halogen, a precursor or a large ligand, or was on Mo or a silicide.", "A random 162 steps were searched again on PET-MAD alone, about three times as hard and from another seed. In rev-vdW-DF2 its top was over 0.1 eV lower (about 14% of a typical barrier) in 24, and that much higher in 11. Only 10 of the lower ones were converged saddles that lead to the products, and those were at most 0.5 eV lower.", "As a test of the program alone, VASP made r²SCAN+rVV10 single points on the same structures for 1099 steps of smaller fragments without spin. Its barriers differed from our DFT code's by a mean 0.004 eV (0.6% of their mean size), and by at most 0.03."], "outcome": "The top is a saddle that was converged on DFT's forces, with a negative curvature along its mode. DFT relaxations from its two sides gave the structures before and after it. Those could stop at 0.05 eV/Å, so either may be a shelf and no true minimum.", "top_above_the_reactants_eV": {"rev-vdW-DF2": 0.48, "r²SCAN+rVV10": 0.64, "optB88-vdW": 0.44, "RPBE": 0.77, "range": "0.33 eV, 57% of their mean size (0.20 eV without RPBE)"}, "reaction_energy_eV": {"rev-vdW-DF2": -0.46, "r²SCAN+rVV10": -0.5, "optB88-vdW": -0.5, "RPBE": -0.21, "range": "0.29 eV, 69% of their mean size (0.04 eV without RPBE)", "signs": "agree"}, "rates": {"about": "By transition-state theory, at kT/h over the highest in free energy of the top and the two sides, with no tunnelling, diffusion or count of equivalent paths. Where two fragments meet, a constant is per site, and is to be multiplied by both coverages. The adsorbate's atoms vibrate harmonically on a rigid slab, with imaginary modes and those under 50 cm⁻¹ raised to that, which understates the entropy of what is loosely bound.", "°C": [200, 300, 400], "forward": {"rev-vdW-DF2_zero_point_change_to_the_top_eV": -0.02, "rev-vdW-DF2_prefactor_over_the_top_at_300_°C_per_s": "2.4e+12", "log10_rate_constant_per_s": {"rev-vdW-DF2": [7.4, 8.3, 8.9], "r²SCAN+rVV10": [5.7, 6.9, 7.7], "optB88-vdW": [7.8, 8.7, 9.2], "RPBE": [4.3, 5.8, 6.8], "range": [3.5, 2.9, 2.4], "range_without_RPBE": [2.1, 1.8, 1.5]}}, "backward": {"rev-vdW-DF2_zero_point_change_to_the_top_eV": -0.01, "rev-vdW-DF2_prefactor_over_the_top_at_300_°C_per_s": "3.0e+12", "log10_rate_constant_per_s": {"rev-vdW-DF2": [2.5, 4.3, 5.5], "r²SCAN+rVV10": [0.4, 2.5, 4.0], "optB88-vdW": [2.6, 4.3, 5.6], "RPBE": [2.2, 4.0, 5.3], "range": [2.2, 1.8, 1.6], "range_without_RPBE": [2.2, 1.8, 1.6]}}}, "in_rev-vdW-DF2": {"apart": {"SiBr*": "Si to 3 Si and 2 Zr", "Br*": "Br to 1 Si and 1 Zr", "Si*": "Si to 2 Si and 2 Zr"}, "along_the_path": {"before": {"eV_against_the_top_on_the_structures_mesh": -0.01, "parting_Si1–Br2_Å": 2.48, "bonded": "Si to 2 Si and 2 Zr; Br to 1 Zr"}, "top": {"eV_against_the_top_on_the_structures_mesh": 0.0, "parting_Si1–Br2_Å": 2.69, "bonded": "Si to 2 Si and 2 Zr; Br to 1 Si and 1 Zr"}, "after": {"eV_against_the_top_on_the_structures_mesh": -0.83, "parting_Si1–Br2_Å": 4.65, "bonded": "Si to 2 Si and 2 Zr; Br to 1 Si and 1 Zr"}}, "at_the_top": {"bonds_to_the_slab_Å": {"Si1–Si(s)": [2.37, 2.39], "Si1–Zr(s)": [2.99, 3.22], "Br2–Si(s)": [2.67], "Br2–Zr(s)": [2.93]}, "own_bonds_Å": {"Si1–Br2": 2.69}, "bader_charge_e": -0.38, "bader_charges_e": {"Si1": 0.11, "Br2": -0.49}, "work_function_eV": {"clean": 4.95, "with_it": 4.9}, "d_band_centre_of_the_bonded_atoms_when_clean_eV": 1.29, "largest_move_of_a_slab_atom_Å": 0.14, "wavenumbers_cm-1": "42i 65 100 143 210 262", "structure_Å": "Si1 0.00 0.00 1.15; Br2 -1.97 -1.79 1.51; Zr(s) -0.90 -2.00 -1.20; Zr(s) 1.22 1.13 -1.33; Si(s) -1.52 0.80 -0.47; Si(s) 1.63 -1.40 0.10; Si(s) -3.69 -2.48 -0.42"}}, "run_times": ["a search for a fragment's poses with the learned potential PET-MAD (56 atoms): 81 s on 16 vCPUs (AMD EPYC).", "a search for a step's saddles with the learned potential PET-MAD (56 atoms): 447 s on 16 vCPUs (AMD EPYC).", "rev-vdW-DF2 search for a saddle and its ends in our DFT code, with the learned potential PET-MAD choosing the steps (56 atoms): 619 s on 16 vCPUs (Intel Xeon).", "rev-vdW-DF2 relaxation of a slab in our DFT code (54 atoms): 18 s on 16 vCPUs (AMD EPYC).", "rev-vdW-DF2 single point on a slab in our DFT code, with a search for lower electronic states, 3 runs (54 to 56 atoms): 11 to 109 s each on 16 vCPUs (AMD EPYC).", "r²SCAN+rVV10 single point on a slab in our DFT code, with a search for lower electronic states, 2 runs (54 to 56 atoms): 50 to 105 s each on 16 vCPUs (AMD EPYC, Intel Xeon).", "optB88-vdW single point on a slab in our DFT code, with a search for lower electronic states, 2 runs (54 to 56 atoms): 38 to 50 s each on 16 vCPUs (Intel Xeon).", "RPBE single point on a slab in our DFT code, with a search for lower electronic states, 2 runs (54 to 56 atoms): 16 to 18 s each on 16 vCPUs (AMD EPYC).", "searches for saddles and their ends with a learned potential, and not DFT (56 atoms): 18 s on one shared H100.", "rev-vdW-DF2 force constants of an adsorbate by finite differences in our DFT code (56 atoms): 103 s on 16 vCPUs (AMD EPYC)."]}